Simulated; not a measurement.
{"formula": "ZrTaVO6", "space_group": "P4_2nm", "property": "lattice thermal conductivity", "of": {"temperature_K": 300}, "method": {"name": "the phonons' Boltzmann equation with three-phonon, four-phonon and isotope scattering but none by spins, and wave-like tunnelling between branches, on forces from r²SCAN+U", "program": "The DFT code, phono3py 4.13 and FourPhonon 1.3, with our own scripts for the force constants", "known_error": "In our test of r²SCAN near 300 K on 44 crystals that are bonded in three dimensions, it lay typically 13% above single crystals' measured values and 50% above polycrystals', and one in ten was off by a factor of 2. None of those was a metal or a magnet, or held hydrogen."}, "notes": ["Ta and V are ordered here on sites with like surroundings, over which a real sample may mix them at random. The conductivity is the ordered model's. Scattering by disorder is left out, so the disordered alloy's may be several times lower, above all where it mixes unlike masses.", "The conductivity is a mean over directions, for the perfect lattice as it is at 0 K, whether or not that survives to this temperature.", "The force constants were fitted to the forces in 40 randomly displaced supercells, with Born charges found by perturbation theory with PBEsol+U, on the crystal as relaxed in that, with a U of 2.4 eV on V.", "The strongest bonds set the cubic forces' share, which says little of a loosely held atom.", "The carriers' medians are weighted by the heat that each mode carries, and that of the free path needn't be the product of the other two. These medians follow whichever modes still carry the heat, so more scattering can raise them.", "Branches are counted from the lowest at each wavevector.", "The phonons' mesh has 405 wavevectors, and a listed mode's share of the heat is that of all its equivalent wavevectors together. The modes nearest Γ also stand for the longer waves that the mesh misses, so their shares, and those of the lowest frequencies, depend on the mesh.", "Tunnelling between branches is in the conductivity, and is left out of the shares of the heat and of the medians.", "The heat capacity and the diffusivity too are the vibrations' alone.", "Wavevectors q are in the reciprocal axes of the conventional cell.", "The values leave out spin–orbit coupling.", "The remaining notes are on the crystal's structure and ground state.", "In our tests on oxides, the gap in r²SCAN with a U missed measured ones by 0.5 eV on average, and was about as often too wide as too narrow.", "r²SCAN+U can choose the wrong magnetic order, or give one to a crystal that really has none."], "caution": "The crystal's structure or ground state is in some doubt; see the notes after the results.", "values": {"conductivity_W_per_m_K": 7.3, "conductivity_by_axis_W_per_m_K": {"a": 7.7, "b": 7.7, "c": 6.4}, "isotopically_pure_conductivity_W_per_m_K": 7.3, "conductivity_in_100_nm_grains_W_per_m_K": 4.9, "conductivity_by_axis_within_one_100_nm_grain_W_per_m_K": {"a": 5.3, "b": 5.3, "c": 4.0}, "frequency_below_which_heat_is_carried_in_100_nm_grains_cm-1": {"50%": 86, "90%": 254}, "percent_of_heat_by_the_lowest_three_branches_in_100_nm_grains": 47, "lattice_thermal_diffusivity_mm2_per_s": 2.7, "isochoric_heat_capacity_MJ_per_m3_K": 2.71, "heat_carriers": {"median_free_path_nm": 35, "median_speed_km_per_s": 3.3, "median_lifetime_ps": 9.1, "percent_of_heat_capacity_that_carries_half_the_heat": 0.64}, "frequency_below_which_heat_is_carried_cm-1": {"50%": 74, "90%": 207}, "percent_of_heat_by_frequency_cm-1": {"0 to 50": 27, "50 to 100": 45, "100 to 150": 12, "150 to 200": 5, "200 to 250": 4, "250 to 300": 3, "over 300": 4}, "percent_of_heat_by_branch": {"1": 24, "2": 19, "3": 17, "4": 7, "5": 13, "6": 2, "7 to 54": 18}, "modes_that_carry_the_most_heat": [{"branch": 1, "at": "q = (1/9, 0, 0)", "equivalent_wavevectors": 4, "frequency_cm-1": 29, "speed_km_per_s": 3.5, "lifetime_ps": 85, "percent_of_heat": 6.0}, {"branch": 3, "at": "q = (1/9, 0, 0)", "equivalent_wavevectors": 4, "frequency_cm-1": 51, "speed_km_per_s": 6.3, "lifetime_ps": 21, "percent_of_heat": 4.7}, {"branch": 3, "at": "q = (0, 0, 1/5)", "equivalent_wavevectors": 2, "frequency_cm-1": 56, "speed_km_per_s": 7.7, "lifetime_ps": 32, "percent_of_heat": 4.7}, {"branch": 5, "at": "q = (1/9, 0, 1/5)", "equivalent_wavevectors": 8, "frequency_cm-1": 75, "speed_km_per_s": 6.5, "lifetime_ps": 11, "percent_of_heat": 4.4}, {"branch": 1, "at": "q = (1/9, 0, 1/5)", "equivalent_wavevectors": 8, "frequency_cm-1": 38, "speed_km_per_s": 3.4, "lifetime_ps": 38, "percent_of_heat": 4.0}, {"branch": 2, "at": "q = (1/9, 0, 0)", "equivalent_wavevectors": 4, "frequency_cm-1": 43, "speed_km_per_s": 5.4, "lifetime_ps": 18, "percent_of_heat": 2.9}, {"branch": 2, "at": "q = (1/9, 0, 1/5)", "equivalent_wavevectors": 8, "frequency_cm-1": 48, "speed_km_per_s": 4.6, "lifetime_ps": 15, "percent_of_heat": 2.8}, {"branch": 1, "at": "q = (1/9, 1/9, 0)", "equivalent_wavevectors": 4, "frequency_cm-1": 28, "speed_km_per_s": 2.4, "lifetime_ps": 100, "percent_of_heat": 2.6}], "heat_capacity_weighted_anharmonic_linewidth_percent_of_frequency": 2.4, "cubic_forces_at_classical_thermal_displacements_percent_of_harmonic": 15, "four_phonon_percent_of_heat_carrying_phonons_scattering": 6, "tunnelling_percent_of_conductivity": 8}, "structure": {"cell": {"a": 4.743, "c": 9.355}, "sites": [["Zr", "2a", 0, 0, 0], ["Ta", "2a", 0, 0, 0.3367], ["V", "2a", 0, 0, 0.67], ["O", "4c", 0.1898, 0.1898, 0.4998], ["O", "4c", 0.1983, 0.1983, 0.1783], ["O", "4c", 0.2034, 0.2034, 0.8324]], "relaxed_in": "r²SCAN+U (U = 1 eV on V)", "starting_structure": "a calculated one from the Alexandria database"}, "ground_state": {"method": "r²SCAN+U", "program": "dft", "energy_above_hull_meV_per_atom": 35, "magnetic_order": "antiferromagnetic", "kind_of_order_is_decided_in_this_method": false}, "notes_on_the_results": {"notes": ["The forces are those of the antiferromagnetic state that was calculated, at 0 K. Its spins or orbitals then have less symmetry than the crystal, so the fit averages the force constants over their domains, and misses the harmonic forces by 1.4%. Heat that the spins carry is left out, and so is their scattering of phonons. That scattering would lower the lattice's part, above all where the spins are disordered. In our test at 300 K, MnF₂, MnO and MnTe, and NiO and Fe₂O₃ with a U, came out at 0.7 to 1.4 times their measured conductivities, but Cr₂O₃ at 3.4 times.", "The conductivity would be 6% higher without four-phonon scattering, and unchanged in the relaxation-time approximation.", "Our own correction for the longest sound waves, which phono3py's mesh samples poorly, gives 15% of the conductivity.", "The grains' walls are taken to scatter every phonon. The conductivity in grains includes 0.60 W/(m K) of tunnelling, which was calculated again with the walls' scattering added to the modes' widths. The values by axis within one grain include tunnelling.", "Tunnelling isn't calculated again for the mean values without four-phonon scattering and with one isotope of each element, but is held at 0.59 W/(m K).", "By the fitted force constants, the lowest optical mode at Γ is 62 cm⁻¹, moving the atoms mostly perpendicular to c, with 58% of its kinetic energy on Ta and 38% on Zr; and the lowest mode of the waves that double the cell, at Z, is 49 cm⁻¹, moving the atoms mostly perpendicular to c, with 62% of its kinetic energy on Ta, 18% on Zr and 13% on O. A mode can be low because its atoms are heavy, so these shares needn't show which atom is held most loosely. But a separate calculation by frozen waves gave 29 cm⁻¹ for the lowest mode of the waves that double the cell. So at least one of the two calculations is off there, and the conductivity may be too.", "A separate calculation of its harmonic spectrum, by frozen waves, found no imaginary mode at its own wavevectors.", "The remaining notes are on the crystal's structure and ground state.", "The magnetic order is undecided, since the lowest states are too close to rank with confidence.", "The gap depends on the order: in r²SCAN+U and on the same k-points, another state, with a net moment of 2.0 μB per formula unit, has a gap that is 0.09 eV narrower."]}, "run_times": {"this_property": ["Drawing of randomly displaced supercells: 4 s on 4 vCPUs (AMD EPYC).", "r²SCAN+U single point, 44 runs (spin-polarised): from 79 s (108 atoms, 2×2×2 k-mesh) to 8.9 min (180 atoms, 9 k-points) on 16 vCPUs (AMD EPYC), summing to 2.6 h.", "PBEsol+U single point, 2 runs (36 atoms, 24 k-points, spin-polarised): 52 to 54 s each on 4 vCPUs (AMD EPYC).", "PBEsol+U single point (36 atoms, 90 k-points, spin-polarised): 32 s on 16 vCPUs (AMD EPYC).", "PBEsol+U search for the lowest filling of the orbitals (36 atoms, 12 k-points, spin-polarised, light settings): 5.8 min on 4 vCPUs (AMD EPYC).", "PBEsol+U relaxation (36 atoms, 24 k-points, spin-polarised, 5 steps): 29 s on 16 vCPUs (AMD EPYC).", "PBEsol+U single point with band energies, 3 runs (36 atoms, 90 k-points, spin-polarised): from 38 s (bands at 9 k-points) to 95 s (bands at 75 k-points) on 16 vCPUs (AMD EPYC), summing to 3.0 min.", "PBEsol+U DFPT permittivity and Born charges with their ground state (36 atoms, 60 k-points, 240-point k-mesh for the field's response in a reduced basis, spin-polarised): 11 min on 32 vCPUs (AMD EPYC).", "phono3py and FourPhonon, phonon Boltzmann transport with three-phonon scattering and randomly sampled four-phonon processes, after a fit of force constants to given forces (18 atoms, 405 three-phonon q-points): 2.8 min on 16 vCPUs (Intel Xeon).", "Together these used 50 vCPU-hours."]}}